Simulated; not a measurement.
{"formula": "NiPd8Pt2", "space_group": "C2/m", "property": "band gap", "method": {"name": "HSE06, without phonons or spin–orbit coupling", "program": "dft", "known_error": "In our tests HSE06 closed several narrow gaps, of up to 0.3 eV, and an optical one of 0.75 eV. A zero can also be false where the real crystal has a lower symmetry."}, "notes": ["The remaining notes are on the crystal's structure and ground state.", "r²SCAN can give a metal moments that are too large, or that the real one lacks, and can choose the wrong order."], "values": {"band_gap_eV": 0.0}, "structure": {"cell": {"a": 14.063, "b": 3.897, "c": 6.111, "beta": 104.84}, "sites": [["Ni", "2a", 0, 0, 0], ["Pd", "4i", 0.0887, 0, 0.4432], ["Pd", "4i", 0.18, 0, 0.9081], ["Pd", "4i", 0.3658, 0, 0.823], ["Pd", "4i", 0.4561, 0, 0.268], ["Pt", "4i", 0.2748, 0, 0.3666]], "relaxed_in": "r²SCAN", "starting_structure": "a calculated one from the Alexandria database"}, "ground_state": {"method": "r²SCAN", "program": "dft", "energy_above_hull_meV_per_atom": 28, "band_gap_eV": 0.0, "band_gap_with_spin_orbit_eV": 0.0, "magnetic_order": "ferromagnetic"}, "notes_on_the_results": {"notes": ["Neither spin has a gap at the Fermi level in HSE06."]}, "run_times": {"this_property": ["HSE06 single point with band energies (11 atoms, 135 k-points, bands at 13 k-points, spin-polarised): 2.9 min on 16 vCPUs (AMD EPYC).", "HSE06 single point (11 atoms, 135 k-points, spin-polarised): 1.8 min on 16 vCPUs (AMD EPYC).", "Together these used 75 vCPU-minutes."]}}